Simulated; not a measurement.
{"film": "amorphous In–Si oxide (In:Si = 5:1)", "defect": "one added H", "series": "Added H atoms in amorphous In–Si oxide (In:Si = 5:1), from site to site", "method": "Plane-wave PAW DFT in our DFT code, at the one k-point (¼, ¼, ¼) and at the film's own fixed lattice. r²SCAN found the structures, with the middle of a smooth cutoff at 330 eV in the searches and then at 540 eV. HSE06, DD-PBE0 and HISS are single points at those structures, at 510 eV. DD-PBE0 has 1/ε∞ = 0.274 of exact exchange, by the film's calculated ε∞, and HISS is a double range-separated hybrid. An even number of electrons was relaxed without spin, and then tested for a lower magnetic state in r²SCAN, but in the hybrids only at saddles with a narrow gap. \"HSE06, relaxed\" is no single point, but has each structure converged again in HSE06. At each charge DFT relaxed starting structures about the site, and for a full shell that stayed there a learned potential proposed more. The lowest form at the site was taken, which needn't be the lowest in the cell. Where hops were searched, it then settled, step by step, into any lower minimum that it reaches with its electrons kept, either over less than 0.2 eV or, if that minimum is no hop away, by a way no higher than its lowest hop. Values are for the settled form unless they say otherwise. H was searched throughout one sphere, of radius 3.5 Å about an O, so its forms lie at different places. At +1 it's a hydroxyl. At −1 it was searched as H⁻ on metal, and separately as a hydroxyl beside two electrons that metals trap within 4.2 Å of the H, and a level takes the lower of those in each method unless it says otherwise. That second search mostly began by drawing two metals together as the O between them made way, or by making room for a lone pair on any Sn, Sb or Ge. It had no learned potential, hops or settling, so how fast its form arises is unknown, and charge 0 wasn't started from it. A formation energy has the Fermi level at the conduction edge, counts O from ½O₂ and H from ½H₂ at rest, and has Kumagai and Oba's correction for a charge's images. A level (q/q′) is the Fermi level at which those charges tie. Levels are counted from the same method's conduction edge in the perfect cell, with its atoms at rest, so a negative one is in the gap and a positive one in the band. That edge is at Γ, from a 2×2×2 mesh. Electrons that spread over more than a quarter of the atoms are the band's, and give no value. Atoms' shares and charges, lengths and harmonic wavenumbers are r²SCAN's. A free energy adds the ideal gas and three modes for each atom that comes or goes, and no other change in the film's vibrations or edges. To see whether the glass itself had relaxed, each full shell's form was undone, with any missing O put back in the best of up to 25 holes. A form one hop away wasn't, and may include such a gain. It's the end of one of the lowest few hops, and others may end lower. A metal counts as bonded to O and to H within 2.65 and 2.45 Å for In and 2.15 and 1.95 Å for Si. A bond to O is broken or made if it passes that by 0.15 Å on both sides. Coordinates are in Å from the O, the vacant site, the H or the middle of two H.", "film's_making": "The film is modelled by 6 cubic and periodic cells of 155 atoms, with no surface and no hydrogen of their own. They're fully oxidised (In at +3, Si at +4), so no cation dopes them, and they have no carriers. A learned potential cooled each from a melt, at 30 K/ps from 1,900 to 700 K, at no pressure. Its cations began mixed at random, and cells so small can't show whether they would separate. r²SCAN relaxed the cells to zero pressure, though a cube keeps a shear stress, mostly of 1 to 2 GPa, and aged them: it put a vacancy (neutral, and +2) or a proton at each O, or a hydride beside each metal atom, relaxed, undid that and relaxed again, and kept forms that were over 0.04 eV lower with no O–O or metal–metal bond. A wider search can still find lower ones. A sputtered or ALD film isn't made so, and its structure may differ.", "known_errors": "A random sample of defects was repeated, across some tens of amorphous oxides of In or Sn with various other cations. At the same structures, 34 r²SCAN levels differed in VASP by 0.03 eV, and 70 formation energies by 0.05 (root mean squares; 2 and 4% of the gap). From each method's conduction edge, 136 levels lay on average 0.53 eV higher in r²SCAN than in the RPA with G₀W₀'s edge, and 0.38 higher in HSE06 (20 and 14% of G₀W₀'s gap). DD-PBE0's and HISS's differed from the RPA's by 2 and 4% of it (root mean squares), though their gaps are 19 and 23% wider. None of those was a one-electron level, or that of a hydroxyl's own search. At 16 sites in ten oxides with other cations than In, Ga and Zn, about 50% more starts were added to r²SCAN's search for a hydroxyl at −1. Fourteen kept their energy within 0.05 eV. One came out 0.09 eV higher, and one 0.74 lower, which lowers its level by about a third of r²SCAN's gap. The following tests are of the same methods in amorphous In–Ga–Zn oxides. At 34 sites r²SCAN's search was repeated with twice the effort and another seed. Of their 60 forms, 49 kept their energy within 0.05 eV. Seven came out lower, by up to 0.4 eV (about 30% of r²SCAN's gap), and four higher, by up to 0.75. Forms in five compositions were relaxed again in cells eight times as large, in r²SCAN at the lower cutoff and with no new search. Some bare vacancies then gave their electrons to the band, and fell by 0.4 to 1.5 eV (30% of r²SCAN's gap or more), so the small cell can hold forms that a film wouldn't. They were all three neutral ones whose filled level lay within 0.3 eV of the conduction edge, three of 13 from there to 0.7, and seven of nine at +1 within 0.6, but none of 13 deeper forms. With electrons kept at the defect, 39 levels moved by 0.05 eV (root mean square; 4% of that gap), and 81 formation energies by 0.06, but 20 others, in which more than five atoms move over 0.5 Å, by 0.18 (15%). Those tests were made before the hydroxyl was searched at −1. With about twice the starts its energy stayed within 0.05 eV at 17 of 24 sites, fell at six, by up to 0.3 eV (about 25% of r²SCAN's gap), and rose at one, by 0.4. A site then also starts from the whole cell's other minima, which lowered about one in eight, by a median of 0.3 eV and up to 1.2. Others may be missed by as much. In cells eight times as large, 20 forms with two electrons trapped beside one H were relaxed again too. Five of the nine whose filled level lay over r²SCAN's conduction edge or within 0.3 eV of it gave them to the band, but none of 11 deeper ones. With their electrons kept, their levels moved by 0.05 eV (root mean square; 3% of r²SCAN's gap). With the hydroxyl, 13 r²SCAN levels differed in VASP by 0.02 eV (2% of the gap), and 11 lay on average 0.57 eV over the RPA's, HSE06's 0.36 over, DD-PBE0's 0.04 under and HISS's 0.06 over (19, 12, 1 and 2% of G₀W₀'s gap). The correction for images puts its whole charge at the H, which by a model of two point charges lowers its level by about 0.02 eV.", "lab_check": "Nothing that this method gives for defects in this film has been checked against measurements. Against six measured amorphous oxides with Sn or Mg, HSE06's gaps were on average 31% too narrow, and HISS's and DD-PBE0's 12 and 15% off (root mean squares). What follows is of the same method in oxides of In, Ga and Zn alone. We found no measured thermodynamic level or formation energy of this defect in an amorphous film, so those and their trends with composition are unchecked. r²SCAN and HSE06 make H a shallow donor in crystalline ZnO, In₂O₃ and β-Ga₂O₃, as H or muonium is observed to be, while DD-PBE0 and HISS put its (+1/−1) level 0.3 eV under β-Ga₂O₃'s conduction edge. In dense amorphous InGaZnO₄ each method makes the lowest H⁺ stabler than the lowest H⁻ up to the conduction edge, in all eight cells, and in HSE06 no neutral atom was stable at any of 58 sites, as measured carriers and muons imply. A hydroxyl beside two trapped electrons, which was searched after that check, is stabler than the cell's lowest H⁺ at the edge in one of them in DD-PBE0 and HISS, and in none in r²SCAN or HSE06. With no bar set, H⁻'s filled level there (at the 50 or so sites where it stood out from the valence band) was on average 27% shallower in HSE06 than a measured state that grows with H but may be OH's, and 3 to 6% deeper in HISS and DD-PBE0. Five of hydrogen's harmonic wavenumbers in crystalline ZnO and In₂O₃ were 5.3% from measured ones in r²SCAN (root mean square, with the stretches' anharmonicity taken out), which just misses our bar of 5%. HSE06's gap of amorphous InGaZnO₄ is 21% under measured ones, and DD-PBE0's and HISS's are 8 to 9% over.", "cell": {"atoms": "In50 Si10 O95", "side_Å": 12.66, "film's_density_g/cm³": 6.14}, "site": "cell 4, site 76, an O that was chosen at random, apart from its cell's others", "cell's_gap_eV": {"r²SCAN": 1.21, "HSE06": 2.25, "DD-PBE0": 3.18, "HISS": 3.22, "HSE06, relaxed": 2.38}, "calculated_static_permittivity_in_the_correction": 13.7, "charges": [{"charge": "+1", "starting_structures": "65, of which 11 went to another place or bonding", "hydrogen_is": "a hydroxyl", "hydrogen": [{"nearest_O_Å": 0.979, "next_O_Å": 2.17, "between_those_O_Å": 3.14, "nearest_O's_metals": "In at 2.19 Å (5 O), In at 2.24 Å (5 O), In at 2.38 Å (6 O)", "Bader_charge_e": 0.6}], "from_the_chosen_site_Å": 3.41, "film's_change": {"furthest_move": "O by 0.26 Å"}, "atoms_within_3.5_Å_xyz": "H 0.00 0.00 0.00; O -0.23 -0.05 0.95; O 0.88 0.15 -1.98; O -1.91 -0.86 -1.27; In 1.31 -1.43 1.65; In -2.35 -0.74 0.68; O 0.28 -2.56 0.06; Si 1.82 1.42 -1.57; O 2.74 1.25 -0.23; In -1.12 2.74 -0.63; O 0.89 2.68 -1.11; O -1.76 2.17 1.23; In -0.10 1.70 2.55; In 1.56 -2.45 -1.54; O 1.53 0.34 2.95; O -1.93 1.70 -2.25", "H's_wavenumbers_cm⁻¹": [3512, 1013, 777], "formation_energy_eV": {"r²SCAN": -0.85, "HSE06": -0.75, "DD-PBE0": -0.37, "HISS": -0.43, "HSE06, relaxed": -0.72}, "of_which_the_images'_correction_in_r²SCAN_eV": 0.12, "a_lower_form_one_hop_away": {"hop": "the proton moves to another O", "barrier_in_r²SCAN_eV": 0.37, "formation_energy_eV": {"r²SCAN": -1.18, "HSE06": -1.09, "DD-PBE0": -0.71, "HISS": -0.78, "HSE06, relaxed": -1.06}}, "to_add_for_a_free_energy_eV": {"for its H, against 0.05 bar of H₂": {"100 °C": 0.45, "250 °C": 0.57}}}, {"charge": "0", "searched_without": "any start from the hydroxyl beside trapped electrons, which with one electron may be a form too, and the lowest", "starting_structures": "2, of which 1 trapped their charge elsewhere in the film and 1 gave electrons to the conduction band", "no_form": "r²SCAN found none here, and the hybrids weren't tried."}, {"charge": "−1", "searched_as": "H⁻ on metal", "starting_structures": "45, of which 6 went to another place or bonding and 10 gave electrons to the conduction band", "hydrogen_is": "H on metal", "hydrogen": [{"nearest_O_Å": 2.504, "its_metals": "In at 1.70 Å (3 O)", "Bader_charge_e": -0.34}], "from_the_chosen_site_Å": 2.92, "film's_change": {"furthest_move": "O by 1.87 Å", "move_over_0.5_Å": "4 O and 1 Si", "bonds_broken": "2 In–O", "bonds_made": "3 In–O"}, "atoms_within_3.5_Å_xyz": "H 0.00 0.00 0.00; In -1.64 0.43 0.14; O 2.34 -0.86 0.21; O 1.74 0.83 -1.62; Si 1.97 -0.77 -1.40; O 0.72 -1.68 -1.89; In 2.09 1.21 1.13; O 0.54 0.99 2.52; O -2.55 -0.46 -1.58; O -2.43 -0.04 1.99; O -1.02 2.04 -2.23; O -0.90 -2.34 2.00; O -2.06 2.49 0.19; O 1.28 2.98 0.34; In -0.68 -0.64 3.24; In -1.17 -1.43 -2.92", "H's_wavenumbers_cm⁻¹": [1914, 557, 405], "highest_filled_Kohn–Sham_level_with_over_8%_on_H,_where_near_or_over_the_valence_edge_eV": {"HSE06": -2.34, "DD-PBE0": -3.23, "HISS": -3.13, "HSE06, relaxed": -2.43}, "formation_energy_eV": {"r²SCAN": 1.5, "HSE06": 1.41, "DD-PBE0": 1.0, "HISS": 1.03, "HSE06, relaxed": 1.39}, "of_which_the_images'_correction_in_r²SCAN_eV": 0.1, "to_add_for_a_free_energy_eV": {"for its H, against 0.05 bar of H₂": {"100 °C": 0.29}}}, {"charge": "−1", "searched_as": "a hydroxyl beside two trapped electrons", "starting_structures": "81, of which 56 gave electrons to the conduction band, 9 trapped their charge elsewhere in the film and 5 went to another place or bonding. The structure given was relaxed from a minimum of another search in this cell", "hydrogen_is": "a hydroxyl", "hydrogen": [{"nearest_O_Å": 0.985, "next_O_Å": 2.01, "between_those_O_Å": 2.8, "nearest_O's_metals": "Si at 1.68 Å (4 O), In at 2.34 Å (6 O)", "Bader_charge_e": 0.65}], "trapped_electrons": {"of_the_highest_filled_level": "In with 3 O has 36% (and gains 0.90 e)"}, "from_the_chosen_site_Å": 2.81, "film's_change": {"furthest_move": "O by 1.81 Å", "move_over_0.5_Å": "1 O", "bonds_broken": "2 In–O", "bonds_made": "2 In–O"}, "atoms_within_3.5_Å_xyz": "H 0.00 0.00 0.00; O 0.57 0.43 -0.68; O -1.82 -0.84 0.04; Si 1.64 1.65 -0.25; O -0.33 -0.04 2.34; In -0.86 0.79 -2.49; In 1.44 -2.45 -0.21; O -2.06 1.76 -1.02; O 0.73 2.87 0.27; In -1.30 2.74 0.68; In -2.34 -0.59 1.99; O 2.63 1.38 1.01; Si -2.51 -1.74 -1.09; O -2.05 -0.96 -2.46; In 1.09 -1.48 2.92", "H's_wavenumbers_cm⁻¹": [3384, 881, 792], "trapped_electrons'_Kohn–Sham_level_eV": {"r²SCAN": -0.16, "HSE06": -0.57, "DD-PBE0": -1.36, "HISS": -0.94, "HSE06, relaxed": -0.69}, "formation_energy_eV": {"r²SCAN": 0.5, "HSE06": 0.38, "DD-PBE0": 0.0, "HISS": 0.15, "HSE06, relaxed": 0.35}, "of_which_the_images'_correction_in_r²SCAN_eV": 0.04, "to_add_for_a_free_energy_eV": {"for its H, against 0.05 bar of H₂": {"100 °C": 0.43}}, "relaxed_at_+1,_in_r²SCAN_at_the_lower_cutoff": {"over_the_form_given_at_+1_eV": 0.85, "film's_furthest_atom_from_its_first_place_Å": 1.67}}], "level_(+1/−1)_from_the_conduction_edge_eV": {"r²SCAN": 0.68, "HSE06": 0.56, "DD-PBE0": 0.18, "HISS": 0.29, "HSE06, relaxed": 0.53}, "that_level_with_each_form_at_−1_eV": {"searched as H⁻ on metal": {"r²SCAN": 1.18, "HSE06": 1.08, "DD-PBE0": 0.68, "HISS": 0.73, "HSE06, relaxed": 1.05}, "searched as a hydroxyl beside two trapped electrons": {"r²SCAN": 0.68, "HSE06": 0.56, "DD-PBE0": 0.18, "HISS": 0.29, "HSE06, relaxed": 0.53}}, "that_level_with_the_lower_forms_one_hop_away_eV": {"r²SCAN": 0.84, "HSE06": 0.74, "DD-PBE0": 0.36, "HISS": 0.47, "HSE06, relaxed": 0.7}, "stable_charge_at_the_conduction_edge,_before_any_hop": {"r²SCAN": "+1", "HSE06": "+1", "DD-PBE0": "+1", "HISS": "+1", "HSE06, relaxed": "+1"}, "those_methods_agree_on_it": true, "notes": ["In the first form at −1, the film doesn't go back once the defect is undone, but in r²SCAN stays 0.42 eV over where it began.", "In the second form at −1, in r²SCAN, the highest filled level lies over the conduction edge or within 0.3 eV of it, so in a larger cell the band may take its electrons.", "In the second form at −1, a start whose charge was trapped further off, and so doesn't count as this defect's, lay 0.1 eV lower in the search.", "In the second form at −1, the film doesn't go back once the defect is undone, but in r²SCAN stays 0.94 eV over where it began."], "note_on_the_runs": "A run of rough relaxations has up to four, with the time of all and the steps of the longest.", "run_times": ["rough r²SCAN relaxations of a search, in our DFT code, 58 runs (155 to 156 atoms): 63 to 2,104 s each on 4 vCPUs (AMD EPYC, AMD EPYC 9755, Intel Xeon).", "relaxations with a learned potential, and not DFT, 2 runs (156 atoms): 7 s each on one shared H100.", "r²SCAN relaxation and single point, in our DFT code, 6 runs (155 to 156 atoms): 124 to 794 s each on 8 vCPUs (AMD EPYC, AMD EPYC 9755, Intel Xeon).", "single points in HSE06, DD-PBE0, HISS, with the search for lower states, in our DFT code, 4 runs (155 to 156 atoms): 35 to 49 s each on one H100.", "HSE06 relaxation and single point, in our DFT code, 4 runs (155 to 156 atoms): 20 to 28 s each on one H100.", "r²SCAN force constants by finite differences, in our DFT code, 3 runs (156 atoms): 228 to 1,584 s each on 8 vCPUs (AMD EPYC, AMD EPYC 9755, Intel Xeon).", "the molecule H₂ in each method, in our DFT code (2 atoms): 158 s on 8 vCPUs (AMD EPYC).", "single points in r²SCAN, HSE06, DD-PBE0, HISS, with the search for lower states, in our DFT code (155 atoms): 109 s on one H100.", "single points in HSE06, with the search for lower states, in our DFT code (155 atoms): 34 s on one H100."]}